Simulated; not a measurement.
{"formula": "Pb2ZnTeO6", "space_group": "C2/m", "property": "relaxed structure and formation energy", "method": {"name": "r²SCAN", "program": "dft", "known_error": "On oxides and halides in our tests, it missed measured formation enthalpies by 0.07 eV per atom and volumes by 1% on average. Its competing phases and elements may have used any of our builds. Put on one zero, their energies agreed within 0.13 meV per atom in nine of ten, but about one magnetic run in fifty ended in another state."}, "notes": ["A learned potential took the relaxation's first steps, and DFT finished it. No distortion of lower symmetry was looked for, except any that an order of spins or orbitals brings, so the crystal may be unstable against one.", "The values with spin–orbit coupling rest on a further run, with no atom moved. All the others leave it out. In our tests on four compounds of Pb, formation energies lay 0.12 eV per atom below measured enthalpies on average without the coupling, and 0.03 below with it.", "The hull is built from a list of measured and predicted phases of these elements, in the same method. Most of those were relaxed by a learned potential and then loosely by DFT, which in a few left the potential's cell as it was.", "Without spin–orbit coupling, which lowers free atoms of Tl, Pb, Bi and Po, the cohesive energy is too high.", "A label such as O1 counts that element's sites, in the structure's order.", "The formation energy is relative to fcc Pb, hcp Zn, trigonal Te and O₂ molecules.", "Our list of phases has no other structure of this formula, so none was compared.", "The gap of an oxide of Zn, Cd, In or tetravalent Sn in r²SCAN is often half the real one."], "structure": {"cell": {"a": 9.759, "b": 5.665, "c": 5.73, "beta": 125.59}, "sites": [["Pb", "4i", 0.2486, 0, 0.7413], ["Zn", "2a", 0, 0, 0], ["Te", "2d", 0, 0.5, 0.5], ["O", "4i", 0.26, 0, 0.2072], ["O", "8j", 0.0306, 0.2588, 0.2945]], "relaxed_in": "r²SCAN", "before_relaxation": {"source": "a calculated one from the Open Quantum Materials Database", "space_group": "C2/m", "cell": {"a": 9.777, "b": 5.659, "c": 5.74, "beta": 125.64}, "sites": [["Pb", "4i", 0.2498, 0, 0.7428], ["Zn", "2a", 0, 0, 0], ["Te", "2d", 0, 0.5, 0.5], ["O", "4i", 0.259, 0, 0.2006], ["O", "8j", 0.0334, 0.2573, 0.296]]}}, "values": {"formation_energy_eV_per_atom": -1.299, "energy_above_hull_meV_per_atom": 33, "cohesive_energy_eV_per_atom": 3.94, "band_gap_eV": 2.03, "gap_is_direct": false, "least_direct_gap_eV": 2.47, "density_g_per_cm3": 9.07, "volume_Å3_per_atom": 12.88, "magnetic_order": "none", "formation_energy_with_spin_orbit_eV_per_atom": -1.223, "band_gap_with_spin_orbit_eV": 2.02, "least_direct_gap_with_spin_orbit_eV": 2.47, "dimensions_of_bonding": 3, "is_polar": false, "nearest_neighbours_Å": {"Te–O": 1.93, "Zn–O": 2.08, "Pb–O": 2.61}, "neighbours": {"Pb": "12 O at 2.61 to 3.13 Å [PbO₁₂ cuboctahedron]", "Zn": "6 O (2 at 2.08 and 4 at 2.12 Å) [ZnO₆ octahedron]", "Te": "6 O (2 at 1.93 and 4 at 1.94 Å) [TeO₆ octahedron]", "O1": "1 Te at 1.93 Å, 1 Zn at 2.08 Å (Te–O–Zn 163°) and 4 Pb (1 at 2.61, 2 at 2.85 and 1 at 3.13 Å)", "O2": "1 Te at 1.94 Å, 1 Zn at 2.12 Å (Te–O–Zn 166°) and 4 Pb (2 at 2.63 to 2.66 and 2 at 2.99 to 3.06 Å)"}, "shortest_distances_of_other_pairs_Å": {"Pb–Te": 3.45, "Pb–Zn": 3.45, "Pb–Pb": 3.95}, "lowest_mixture_of_other_formulas": [{"formula": "Pb2TeO5", "space_group": "C2/c", "share_of_atoms": 0.8, "formation_energy_eV_per_atom": -1.255, "structure_is_from": "the Materials Project"}, {"formula": "ZnO", "space_group": "P6_3mc", "share_of_atoms": 0.2, "formation_energy_eV_per_atom": -1.636, "structure_is_from": "the Materials Project"}], "energy_above_that_mixture_meV_per_atom": 33}, "notes_on_the_results": {"notes": ["Through its 12 O, Pb shares faces with 6 Pb, 4 Zn and 4 Te, and corners with 12 Pb. Through its 6 O, Zn shares faces with 8 Pb, and corners with 6 Te. Through its 6 O, Te shares faces with 8 Pb, and corners with 6 Zn.", "No moments survive from a start with parallel spins.", "The band gap is indirect, from a point near k = (0.29, 0.52, −0.29) to Γ. The least direct gap lies at Γ. Here k is in the reciprocal axes of the conventional cell."]}, "run_times": {"relaxation_and_ground_state": ["The learned potential PET-MAD, first guess at the structure, which DFT may not use (10 atoms): 8 s on 4 vCPUs (AMD EPYC).", "r²SCAN single point, 2 runs (10 atoms): 10 s (48 k-points) and 13 s (4×4×4 k-mesh, spin-polarised) on 4 vCPUs (Intel Xeon).", "r²SCAN relaxation (10 atoms, 4×4×4 k-mesh, 6 steps): 19 s on 4 vCPUs (Intel Xeon).", "r²SCAN relaxation (10 atoms, 300 k-points, 2 steps): 7 s on 16 vCPUs (Intel Xeon).", "r²SCAN single point with band energies, 2 runs (10 atoms, 4×4×4 k-mesh): 10 s (bands at 32 k-points) and 26 s (bands at 143 k-points) on 4 vCPUs (Intel Xeon).", "r²SCAN+SOC single point with band energies (10 atoms, 48 k-points, bands at 12 k-points): 5 s on 16 vCPUs (AMD EPYC).", "Together these used 8.9 vCPU-minutes."]}}